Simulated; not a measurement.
{"formula": "Ba3Cu2", "space_group": "P4/mbm", "property": "Bader charges", "method": {"name": "r²SCAN, with Bader's analysis of the density", "program": "our DFT code", "known_error": "In our tests on over 100 crystals, our DFT code's and VASP's mean charges of an element differed by 0.01 e in the median, and by about 0.3 e at most, in perchlorates, where our DFT code's match a calculation with all the electrons."}, "notes": ["Sites are numbered by element in the order of the structure's list, and are given only where an element's atoms differ by 0.05 e or more.", "A Bader charge is not an oxidation state: in a salt it's usually smaller, and in an alloy it also counts how the atoms share the space.", "Our own script averages the atoms' charges, and gives any maximum of the density on a bond between two like atoms of a non-metal or metalloid to those atoms.", "Electrons between the atoms, as in an electride, count as an atom's unless the density has a maximum there."], "structure": {"cell": {"a": 8.639, "c": 4.894}, "sites": [["Ba", "2a", 0, 0, 0], ["Ba", "4h", 0.1665, 0.6665, 0.5], ["Cu", "4g", 0.3998, 0.8998, 0]], "relaxed_in": "r²SCAN", "starting_structure": "a calculated one from the Open Quantum Materials Database"}, "values": {"mean_charges_e": {"Ba": 0.78, "Cu": -1.17}, "charges_of_unlike_sites_e": {"Ba1": 0.49, "Ba2": 0.92}, "mean_basin_volumes_Å3": {"Ba": 37.5, "Cu": 35.0}}, "ground_state": {"method": "r²SCAN", "program": "our DFT code", "energy_above_hull_meV_per_atom": 82, "magnetic_order": "none"}, "notes_on_the_results": {"notes": ["The remaining notes are on the crystal's structure and ground state.", "Another structure of this formula, one built by analogy with a form of Ba₃Ag₂, in space group R-3, lies 11 meV per atom below the crystal."]}, "run_times": {"this_property": ["Our DFT code, r²SCAN single point with Bader charges (10 atoms, 250 k-points): 41 s on 4 vCPUs (Intel Xeon)."]}}